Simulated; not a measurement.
{"formula": "W5Mo4", "space_group": "C2/m", "property": "plasma frequency and Fermi velocity", "method": {"name": "r²SCAN", "program": "The DFT code and BoltzTraP2 26.3.1", "known_error": "In our tests on 28 metals, its plasma frequencies missed the measured ones by 13% in the median and were mostly too high, most of all in the magnets Fe and FeSn, at 1.7 and 2.6 times the measured."}, "notes": ["BoltzTraP2 interpolated the bands from 9362 irreducible k-points. The sums over the Fermi surface are at 300 K, without spin–orbit coupling. The plasma frequency is Drude's, unscreened. All electrons are taken to have one mean free path λ, which isn't calculated. Correlations that make electrons heavier are left out."], "caution": "Some of these results are doubtful; see the notes after them.", "structure": {"cell": {"a": 10, "b": 3.159, "c": 9.485, "beta": 108.45}, "sites": [["W", "2a", 0, 0, 0], ["W", "4i", 0.3332, 0, 0.1114], ["W", "4i", 0.3334, 0, 0.4443], ["Mo", "4i", 0.0001, 0, 0.6665], ["Mo", "4i", 0.3335, 0, 0.7776]], "relaxed_in": "r²SCAN", "starting_structure": "a calculated one from the Alexandria database"}, "values": {"plasma_frequency_eV": 7.2, "rms_fermi_velocity_1e5_m_per_s": 8.35, "resistivity_times_mean_free_path_1e-16_ohm_m2": 8.41, "lowest_plasma_frequency_eV": 6.97, "highest_plasma_frequency_eV": 7.42, "resistivity_times_mean_free_path_along_best_axis_1e-16_ohm_m2": 7.87, "resistivity_times_mean_free_path_along_worst_axis_1e-16_ohm_m2": 8.87}, "ground_state": {"method": "r²SCAN", "program": "dft", "energy_above_hull_meV_per_atom": 5, "magnetic_order": "none"}, "notes_on_the_results": {"notes": ["The plasma frequency is 7.42 eV at 18° from a, 7.19 along b and 6.97 at 18° from the normal to the ab plane, with a root mean square of 7.20. On their own k-mesh, these sums have 0.45 states per eV and atom at the Fermi level.", "The resistivity times λ is 7.87 × 10⁻¹⁶ Ω m² at 11° from a, 8.56 along b and 8.87 at 11° from the normal to the ab plane, with a harmonic mean of 8.41.", "These figures aren't quite converged: between the two densest k-meshes that were used, the lowest, the middle and the highest plasma frequency differ by 0.21, 0.26 and 0.19 eV, and their root mean square by 3%."]}, "run_times": {"this_property": ["r²SCAN single point with band energies, 18 runs (9 atoms, 400 k-points): from 10 s (bands at 320 k-points) to 40 s (bands at 1,010 k-points) on 16 vCPUs (AMD EPYC), summing to 6.7 min.", "BoltzTraP2, band interpolation and Boltzmann transport, 4 runs (9 atoms, 10 bands): from 10 s (148 irreducible k-points) to 60 s (3,032 irreducible k-points) on 4 vCPUs (AMD EPYC), summing to 97 s.", "BoltzTraP2, band interpolation and Boltzmann transport (9 atoms, 10 bands, 9,362 irreducible k-points): 4.8 min on 32 vCPUs (AMD EPYC).", "Together these used 4.5 vCPU-hours."]}}